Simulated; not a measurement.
{"material": "ScPt on AlN(0001)", "family": "contacts to nitride semiconductors", "design": {"semiconductor": "AlN", "face": "(0001)", "contact": "ScPt"}, "name": "ScPt on AlN(0001)", "semiconductor": "AlN", "semiconductor_face": "(0001)", "contact": "ScPt", "contact_structure": "relaxed from COD 1523662", "contact_space_group": "Pm-3m", "spin": "none, so any magnetic order is left out", "terminating_element": null, "segregated_element": null, "method": "Periodic cells of alternating semiconductor and contact, each with two interfaces and its own orientation of the contact, which takes the strain. The learned potential PET-MAD chose each cell's endings and arrangement. Our DFT code then relaxed all but the semiconductor's middle in r²SCAN (PAW, 480 eV). A barrier joins r²SCAN's Fermi level to the bulk's HSE06 band edges through the electrostatic potential in that middle, with spin–orbit coupling in the valence edge. It is the named face's, and the interface energy is the mean of that face's and the opposite one's. The interface energy is against the bulk semiconductor and the strained contact, whose strain energy is the learned potential's, at the chemical potentials given, which are in the middle of any range that is left free, and against the pure element for any added atoms. That with no reservoir has each cell at the potentials that favour it least, of those that the two crystals allow. A relaxation has settled once its forces are under 0.12 eV/Å and the next step promises under 0.03 eV, or once they are under 0.35 eV/Å and two steps have gained under 0.03 eV.", "check_against_measurements": {"summary": "This method failed its comparison with measurements on such contacts. Against published electron barriers of 13 contacts on GaN and AlN, it was 1.16 eV off (root mean square), though studies of n-type and p-type layers differ by more than that among themselves. Within one study, the difference between two contacts was 1.00 eV off, which is worse than the 0.42 eV of predicting none. AlGaN₂, BN, most compounds and interface energies are unchecked. That comparison came before the search was made to favour stoichiometric faces, and a rerun of most of its cases was still worse than predicting none. The calculated gaps of GaN and AlN are 3.15 and 5.61 eV, against a measured 3.43 (Liu et al., MRS Proceedings) and 6.02 (Physical Review B 82, 075208, 2010). So these values are this method's, and aren't known to be a real contact's.", "properties": {}}, "notes": ["on this polar face the barrier is rough, as the potential's slope in the semiconductor's middle is followed in a straight line to the face", "every interface is clean and at 0 K; the search lets the outer 3 to 4 Å of each crystal mix, which for a reactive metal can take up most or all of the contact, as that may be only 11 Å thick", "the search is short and can miss the lowest arrangement, and the barriers have no image lowering or band bending", "the k-mesh is shifted to leave out the zone's centre, so states at a band's very edge aren't sampled; a negative barrier means that the Fermi level lies in the band, and its size is rough", "VASP supplied the band edges' small steps from the k-mesh to the true extrema, and the spin–orbit shift", "in choosing the cells, any more or less N than a stoichiometric face has was priced at whichever end of the semiconductor's range of chemical potentials favours it least", "the search could add or remove outer atoms, so the element that meets the contact needn't be the one that usually ends this face"], "electron_barrier_eV": 2.55, "hole_barrier_eV": 3.06, "hse06_band_gap_eV": 5.61, "interface_energy_J_per_m2": 1.79, "interface_energy_with_no_reservoir_J_per_m2": 2.03, "values_are": "means over the cells", "cells_without_a_result": 0, "barrier_standard_error_eV": 0.19, "barrier_standard_error_is": "from the 0.27 eV by which such a contact's cells usually scatter", "chemical_potentials_against_the_elements_eV": {"Al": -1.63, "N": -1.63, "Sc": -1.32, "Pt": -1.32}, "cells": [{"contact_face": "(111)", "contact_strains_percent": [0.3, 0.3], "area_angstrom2": 75.2, "formula": "Al81N81Pt28Sc30", "electron_barrier_eV": 2.62, "hole_barrier_eV": 2.99, "interface_energy_J_per_m2": 1.84, "rough_electron_barrier_at_the_opposite_face_eV": 1.76, "k_mesh": [4, 4, 1], "largest_force_eV_per_angstrom": 0.094, "relaxation_settled": true, "thickest_mixed_layer_angstrom": 0.0, "contact_atoms": 58, "contact_atoms_over_3.6_angstrom_from_the_semiconductors": 44, "structure_from_the_learned_potential": {"lattice_angstrom": [[9.318, 0.0, 0.0], [-4.659, 8.069, 0.0], [2.374, 2.209, 37.25]], "species": ["Pt", "Pt", "Sc", "Sc", "Sc", "Sc", "Pt", "Pt", "Pt", "Pt", "Pt", "Pt", "Sc", "Sc", "Sc", "Sc", "Sc", "Sc", "N", "N", "N", "N", "N", "N", "N", "N", "N", "Al", "Al", "Al", "Al", "Al", "Al", "Al", "Al", "Al", "N", "N", "N", "N", "N", "N", "N", "N", "N", "Al", "Al", "Al", "Al", "Al", "Al", "Al", "Al", "Al", "N", "N", "N", "N", "N", "N", "N", "N", "N", "Al", "Al", "Al", "Al", "Al", "Al", "Al", "Al", "Al", "N", "N", "N", "N", "N", "N", "N", "N", "N", "Al", "Al", "Al", "Al", "Al", "Al", "Al", "Al", "Al", "N", "N", "N", "N", "N", "N", "N", "N", "N", "Al", "Al", "Al", "Al", "Al", "Al", "Al", "Al", "Al", "N", "N", "N", "N", "N", "N", "N", "N", "N", "Al", "Al", "Al", "Al", "Al", "Al", "Al", "Al", "Al", "N", "N", "N", "N", "N", "N", "N", "N", "N", "Al", "Al", "Al", "Al", "Al", "Al", "Al", "Al", "Al", "N", "N", "N", "N", "N", "N", "N", "N", "N", "Al", "Al", "Al", "Al", "Al", "Al", "Al", "Al", "Al", "N", "N", "N", "N", "N", "N", "N", "N", "N", "Al", "Al", "Al", "Al", "Al", "Al", "Al", "Al", "Al", "Pt", "Pt", "Pt", "Pt", "Sc", "Sc", "Sc", "Sc", "Pt", "Pt", "Pt", "Pt", "Sc", "Sc", "Sc", "Sc", "Pt", "Pt", "Pt", "Pt", "Sc", "Sc", "Sc", "Sc", "Pt", "Pt", "Pt", "Pt", "Sc", "Sc", "Sc", "Sc", "Pt", "Pt", "Pt", "Pt", "Sc", "Sc", "Sc", "Sc"], "cartesian_positions_angstrom": [[-0.084, 3.631, -15.662], [2.319, 7.622, -15.631], [6.823, 2.26, -14.693], [-0.103, 6.405, -14.69], [2.186, 2.319, -14.64], [4.543, 6.337, -14.353], [4.534, 3.69, -14.129], [-2.486, 7.673, -14.13], [-2.133, 4.816, -13.816], [1.986, 5.158, -13.77], [-0.374, 1.073, -13.765], [4.569, 0.948, -13.622], [2.003, 7.805, -12.555], [-0.033, 3.606, -12.557], [3.123, 3.8, -11.85], [1.376, 0.776, -11.846], [6.168, 3.475, -11.825], [-1.495, 6.359, -11.822], [1.553, 2.686, -10.484], [1.612, 8.032, -10.373], [-0.081, 5.397, -10.361], [7.706, 2.747, -10.357], [-1.613, 8.022, -10.35], [4.669, 2.761, -10.348], [-3.052, 5.347, -10.335], [3.115, 5.3, -10.277], [0.07, 0.028, -10.278], [3.162, 7.137, -9.728], [3.152, 1.765, -9.702], [0.062, 7.198, -9.687], [6.218, 1.722, -9.684], [1.486, 4.532, -9.686], [-0.079, 1.822, -9.685], [-1.541, 4.474, -9.58], [4.685, 4.537, -9.576], [-3.143, 7.121, -9.576], [3.102, 1.794, -7.832], [3.117, 7.166, -7.819], [0.007, 7.178, -7.811], [1.532, 4.481, -7.813], [-0.01, 1.811, -7.812], [6.21, 1.782, -7.809], [4.674, 4.487, -7.734], [-1.554, 4.483, -7.731], [-3.103, 7.156, -7.734], [1.546, 2.692, -7.18], [1.568, 8.058, -7.177], [3.096, 5.383, -7.172], [9.308, 0.005, -7.172], [4.66, 2.68, -7.166], [3.114, 0.002, -7.166], [0.001, 5.388, -7.15], [7.757, 2.683, -7.15], [-3.101, 5.376, -7.102], [-0.003, 0.004, -5.291], [-1.556, 2.684, -5.279], [-3.105, 5.378, -5.246], [3.111, 0.003, -5.29], [1.554, 2.688, -5.299], [0.002, 5.384, -5.279], [6.214, -0.003, -5.296], [4.657, 2.682, -5.29], [3.1, 5.378, -5.291], [3.106, 7.172, -4.67], [6.21, 1.788, -4.666], [4.652, 4.479, -4.666], [-3.106, 7.179, -4.666], [0.001, 1.792, -4.668], [-1.549, 4.48, -4.66], [0.003, 7.176, -4.666], [3.105, 1.793, -4.667], [1.553, 4.482, -4.668], [3.106, 7.173, -2.781], [6.212, 1.793, -2.781], [4.659, 4.483, -2.781], [-3.106, 7.173, -2.781], [0.0, 1.793, -2.781], [-1.553, 4.483, -2.781], [0.0, 7.173, -2.781], [3.106, 1.793, -2.781], [1.553, 4.483, -2.781], [0.0, 0.0, -2.193], [-1.553, 2.69, -2.193], [-3.106, 5.38, -2.193], [3.106, 0.0, -2.193], [1.553, 2.69, -2.193], [0.0, 5.38, -2.193], [6.212, 0.0, -2.193], [4.659, 2.69, -2.193], [3.106, 5.38, -2.193], [0.0, 0.0, -0.294], [-1.553, 2.69, -0.294], [-3.106, 5.38, -0.294], [3.106, 0.0, -0.294], [1.553, 2.69, -0.294], [0.0, 5.38, -0.294], [6.212, 0.0, -0.294], [4.659, 2.69, -0.294], [3.106, 5.38, -0.294], [3.106, 7.173, 0.294], [6.212, 1.793, 0.294], [4.659, 4.483, 0.294], [-3.106, 7.173, 0.294], [0.0, 1.793, 0.294], [-1.553, 4.483, 0.294], [0.0, 7.173, 0.294], [3.106, 1.793, 0.294], [1.553, 4.483, 0.294], [3.106, 7.173, 2.193], [6.212, 1.793, 2.193], [4.659, 4.483, 2.193], [-3.106, 7.173, 2.193], [0.0, 1.793, 2.193], [-1.553, 4.483, 2.193], [0.0, 7.173, 2.193], [3.106, 1.793, 2.193], [1.553, 4.483, 2.193], [0.0, 0.0, 2.781], [-1.553, 2.69, 2.781], [-3.106, 5.38, 2.781], [3.106, 0.0, 2.781], [1.553, 2.69, 2.781], [0.0, 5.38, 2.781], [6.212, 0.0, 2.781], [4.659, 2.69, 2.781], [3.106, 5.38, 2.781], [-0.0, -0.005, 4.704], [-1.557, 2.692, 4.703], [-3.111, 5.377, 4.685], [3.114, -0.005, 4.689], [1.557, 2.692, 4.704], [-0.0, 5.389, 4.689], [6.205, -0.004, 4.689], [4.659, 2.696, 4.685], [3.111, 5.377, 4.686], [3.091, 7.163, 5.255], [6.196, 1.786, 5.255], [4.659, 4.484, 5.277], [-3.091, 7.163, 5.255], [-0.0, 1.794, 5.241], [-1.554, 4.501, 5.255], [0.0, 7.173, 5.293], [3.122, 1.786, 5.254], [1.554, 4.501, 5.255], [0.0, 1.794, 7.177], [3.132, 1.784, 7.165], [1.557, 4.512, 7.166], [6.188, 1.784, 7.166], [-1.556, 4.512, 7.166], [-3.082, 7.156, 7.166], [3.084, 7.158, 7.166], [4.659, 4.484, 7.208], [0.001, 7.173, 7.236], [1.59, 2.712, 7.626], [4.66, 8.027, 7.625], [7.728, 2.713, 7.628], [3.099, 0.006, 7.783], [6.219, 0.007, 7.784], [4.66, 2.691, 7.78], [3.107, 5.381, 7.781], [-0.0, 5.372, 7.785], [6.212, 5.38, 7.782], [1.562, 2.694, 9.517], [-1.56, 2.696, 9.519], [0.002, -0.01, 9.516], [3.105, 5.38, 9.733], [4.658, 2.689, 9.733], [6.213, 5.381, 9.736], [-0.002, 5.335, 9.74], [3.067, 0.023, 9.738], [6.252, 0.027, 9.74], [0.001, 1.793, 9.747], [0.002, 7.176, 10.279], [3.051, 1.845, 10.293], [1.568, 4.41, 10.292], [6.268, 1.85, 10.301], [3.178, 7.196, 10.291], [-3.177, 7.196, 10.294], [-1.571, 4.407, 10.305], [4.66, 4.482, 10.406], [2.257, 3.105, 12.461], [7.028, 3.11, 12.481], [4.648, 7.26, 12.462], [-0.035, 7.167, 12.71], [4.648, 1.802, 13.136], [2.322, 5.831, 13.122], [-2.366, 5.817, 13.139], [-0.021, 1.806, 13.14], [4.649, 4.476, 14.241], [6.977, 0.472, 14.287], [2.305, 0.456, 14.237], [-0.031, 4.479, 14.29], [2.309, 3.142, 15.116], [6.972, 3.142, 15.153], [4.641, 7.18, 15.115], [-0.009, 7.176, 15.264], [4.622, 1.807, 15.919], [2.336, 5.824, 15.879], [0.009, 1.787, 15.985], [-2.363, 5.848, 15.927], [-0.024, 4.479, 17.001], [2.301, 0.461, 16.975], [4.634, 4.492, 16.978], [6.977, 0.466, 17.001], [2.303, 3.159, 17.999], [-0.04, 7.195, 18.093], [6.954, 3.157, 18.075], [4.622, 7.178, 17.994], [-2.363, 5.824, 18.872], [-0.036, 1.809, 18.875], [2.283, 5.849, 18.855], [4.642, 1.816, 18.87], [-0.057, 4.49, 19.838], [2.291, 0.464, 19.782], [4.606, 4.506, 19.812], [6.951, 0.486, 19.838], [4.717, 7.159, 20.786], [6.894, 3.187, 20.848], [-0.143, 7.249, 20.787], [2.363, 3.079, 20.79]]}, "structure_relaxed_in_r2scan": {"lattice_angstrom": [[9.318, 0.0, 0.0], [-4.659, 8.069, 0.0], [2.443, 2.172, 37.247]], "species": ["Pt", "Pt", "Sc", "Sc", "Sc", "Sc", "Pt", "Pt", "Pt", "Pt", "Pt", "Pt", "Sc", "Sc", "Sc", "Sc", "Sc", "Sc", "N", "N", "N", "N", "N", "N", "N", "N", "N", "Al", "Al", "Al", "Al", "Al", "Al", "Al", "Al", "Al", "N", "N", "N", "N", "N", "N", "N", "N", "N", "Al", "Al", "Al", "Al", "Al", "Al", "Al", "Al", "Al", "N", "N", "N", "N", "N", "N", "N", "N", "N", "Al", "Al", "Al", "Al", "Al", "Al", "Al", "Al", "Al", "N", "N", "N", "N", "N", "N", "N", "N", "N", "Al", "Al", "Al", "Al", "Al", "Al", "Al", "Al", "Al", "N", "N", "N", "N", "N", "N", "N", "N", "N", "Al", "Al", "Al", "Al", "Al", "Al", "Al", "Al", "Al", "N", "N", "N", "N", "N", "N", "N", "N", "N", "Al", "Al", "Al", "Al", "Al", "Al", "Al", "Al", "Al", "N", "N", "N", "N", "N", "N", "N", "N", "N", "Al", "Al", "Al", "Al", "Al", "Al", "Al", "Al", "Al", "N", "N", "N", "N", "N", "N", "N", "N", "N", "Al", "Al", "Al", "Al", "Al", "Al", "Al", "Al", "Al", "N", "N", "N", "N", "N", "N", "N", "N", "N", "Al", "Al", "Al", "Al", "Al", "Al", "Al", "Al", "Al", "Pt", "Pt", "Pt", "Pt", "Sc", "Sc", "Sc", "Sc", "Pt", "Pt", "Pt", "Pt", "Sc", "Sc", "Sc", "Sc", "Pt", "Pt", "Pt", "Pt", "Sc", "Sc", "Sc", "Sc", "Pt", "Pt", "Pt", "Pt", "Sc", "Sc", "Sc", "Sc", "Pt", "Pt", "Pt", "Pt", "Sc", "Sc", "Sc", "Sc"], "cartesian_positions_angstrom": [[-0.152, 3.673, -15.583], [2.229, 7.675, -15.521], [6.768, 2.303, -14.716], [-0.169, 6.433, -14.71], [2.137, 2.35, -14.618], [4.452, 6.394, -14.301], [4.49, 3.748, -14.154], [-2.555, 7.684, -14.146], [-2.19, 4.846, -13.796], [1.908, 5.204, -13.711], [-0.45, 1.124, -13.708], [4.479, 1.0, -13.63], [1.906, 7.862, -12.557], [-0.052, 3.618, -12.498], [3.125, 3.84, -11.886], [1.342, 0.756, -11.884], [6.171, 3.406, -11.873], [-1.447, 6.386, -11.862], [1.546, 2.694, -10.445], [1.599, 8.042, -10.33], [-0.078, 5.393, -10.298], [7.712, 2.748, -10.296], [-1.606, 8.02, -10.297], [4.676, 2.76, -10.298], [-3.062, 5.358, -10.258], [3.12, 5.303, -10.221], [0.073, 0.027, -10.22], [3.162, 7.14, -9.74], [3.142, 1.773, -9.715], [0.055, 7.195, -9.672], [6.22, 1.732, -9.667], [1.493, 4.53, -9.682], [-0.071, 1.822, -9.68], [-1.555, 4.483, -9.579], [4.694, 4.532, -9.576], [-3.132, 7.121, -9.571], [3.102, 1.795, -7.812], [3.114, 7.167, -7.795], [0.008, 7.18, -7.775], [1.531, 4.48, -7.783], [-0.006, 1.814, -7.782], [6.208, 1.783, -7.773], [4.675, 4.486, -7.707], [-1.554, 4.483, -7.703], [-3.101, 7.16, -7.704], [1.55, 2.693, -7.186], [1.572, 8.059, -7.181], [3.097, 5.383, -7.189], [9.308, 0.007, -7.188], [4.657, 2.682, -7.175], [3.113, 0.005, -7.176], [-0.001, 5.387, -7.159], [7.758, 2.686, -7.158], [-3.1, 5.377, -7.114], [-0.002, 0.006, -5.282], [-1.556, 2.686, -5.267], [-3.105, 5.378, -5.237], [3.11, 0.006, -5.278], [1.554, 2.688, -5.286], [0.003, 5.384, -5.267], [6.215, -0.003, -5.281], [4.657, 2.683, -5.278], [3.099, 5.38, -5.282], [3.108, 7.172, -4.682], [6.21, 1.788, -4.678], [4.652, 4.48, -4.68], [-3.107, 7.179, -4.68], [-0.0, 1.792, -4.679], [-1.549, 4.481, -4.672], [0.002, 7.177, -4.678], [3.105, 1.794, -4.677], [1.554, 4.482, -4.68], [3.106, 7.173, -2.781], [6.212, 1.793, -2.781], [4.659, 4.483, -2.781], [-3.106, 7.173, -2.781], [0.0, 1.793, -2.781], [-1.553, 4.483, -2.781], [0.0, 7.173, -2.781], [3.106, 1.793, -2.781], [1.553, 4.483, -2.781], [0.0, 0.0, -2.193], [-1.553, 2.69, -2.193], [-3.106, 5.38, -2.193], [3.106, 0.0, -2.193], [1.553, 2.69, -2.193], [0.0, 5.38, -2.193], [6.212, 0.0, -2.193], [4.659, 2.69, -2.193], [3.106, 5.38, -2.193], [0.0, 0.0, -0.294], [-1.553, 2.69, -0.294], [-3.106, 5.38, -0.294], [3.106, 0.0, -0.294], [1.553, 2.69, -0.294], [0.0, 5.38, -0.294], [6.212, 0.0, -0.294], [4.659, 2.69, -0.294], [3.106, 5.38, -0.294], [3.106, 7.173, 0.294], [6.212, 1.793, 0.294], [4.659, 4.483, 0.294], [-3.106, 7.173, 0.294], [0.0, 1.793, 0.294], [-1.553, 4.483, 0.294], [0.0, 7.173, 0.294], [3.106, 1.793, 0.294], [1.553, 4.483, 0.294], [3.106, 7.173, 2.193], [6.212, 1.793, 2.193], [4.659, 4.483, 2.193], [-3.106, 7.173, 2.193], [0.0, 1.793, 2.193], [-1.553, 4.483, 2.193], [0.0, 7.173, 2.193], [3.106, 1.793, 2.193], [1.553, 4.483, 2.193], [0.0, 0.0, 2.781], [-1.553, 2.69, 2.781], [-3.106, 5.38, 2.781], [3.106, 0.0, 2.781], [1.553, 2.69, 2.781], [0.0, 5.38, 2.781], [6.212, 0.0, 2.781], [4.659, 2.69, 2.781], [3.106, 5.38, 2.781], [-0.0, -0.008, 4.673], [-1.56, 2.694, 4.673], [-3.11, 5.378, 4.678], [3.111, -0.003, 4.681], [1.56, 2.694, 4.673], [0.0, 5.387, 4.68], [6.206, -0.004, 4.68], [4.658, 2.694, 4.678], [3.109, 5.378, 4.678], [3.098, 7.168, 5.271], [6.203, 1.789, 5.27], [4.659, 4.483, 5.286], [-3.099, 7.168, 5.272], [0.001, 1.793, 5.234], [-1.554, 4.493, 5.27], [-0.0, 7.173, 5.304], [3.114, 1.789, 5.272], [1.553, 4.492, 5.271], [0.001, 1.793, 7.101], [3.119, 1.788, 7.168], [1.554, 4.497, 7.166], [6.197, 1.789, 7.164], [-1.556, 4.498, 7.164], [-3.096, 7.164, 7.168], [3.095, 7.164, 7.166], [4.659, 4.484, 7.198], [-0.0, 7.174, 7.224], [1.549, 2.688, 7.695], [4.658, 8.074, 7.696], [7.768, 2.688, 7.688], [3.094, 0.007, 7.806], [6.224, 0.008, 7.804], [4.659, 2.687, 7.794], [3.102, 5.382, 7.792], [-0.001, 5.366, 7.804], [6.216, 5.381, 7.794], [1.53, 2.68, 9.557], [-1.533, 2.679, 9.545], [-0.002, 0.025, 9.558], [3.099, 5.384, 9.721], [4.66, 2.686, 9.726], [6.216, 5.38, 9.726], [-0.002, 5.342, 9.726], [3.072, 0.019, 9.731], [6.244, 0.021, 9.726], [-0.004, 1.796, 10.181], [0.001, 7.173, 10.296], [3.046, 1.842, 10.311], [1.563, 4.412, 10.316], [6.276, 1.842, 10.31], [3.172, 7.2, 10.316], [-3.177, 7.199, 10.312], [-1.563, 4.404, 10.311], [4.654, 4.486, 10.33], [2.212, 3.059, 12.471], [7.106, 3.065, 12.471], [4.664, 7.306, 12.472], [0.023, 7.146, 12.712], [4.661, 1.785, 13.149], [2.348, 5.812, 13.159], [-2.334, 5.817, 13.152], [-0.013, 1.796, 13.285], [4.66, 4.474, 14.187], [6.985, 0.438, 14.285], [2.331, 0.44, 14.244], [0.001, 4.482, 14.285], [2.326, 3.148, 15.134], [6.954, 3.151, 15.144], [4.643, 7.162, 15.135], [-0.017, 7.177, 15.281], [4.615, 1.811, 15.991], [2.305, 5.836, 16.018], [-0.038, 1.809, 16.148], [-2.373, 5.848, 15.996], [-0.034, 4.484, 17.011], [2.29, 0.465, 16.982], [4.63, 4.493, 16.975], [6.965, 0.469, 17.012], [2.294, 3.172, 17.988], [-0.004, 7.17, 18.057], [6.957, 3.15, 17.995], [4.607, 7.178, 17.987], [-2.372, 5.839, 18.878], [-0.064, 1.825, 18.956], [2.273, 5.855, 18.94], [4.623, 1.815, 18.878], [-0.084, 4.512, 19.832], [2.257, 0.484, 19.754], [4.601, 4.51, 19.789], [6.916, 0.498, 19.835], [4.723, 7.158, 20.825], [6.858, 3.206, 20.824], [-0.187, 7.275, 20.799], [2.369, 3.08, 20.826]]}}, {"contact_face": "(111)", "contact_strains_percent": [2.1, 2.1], "area_angstrom2": 58.5, "formula": "Al63N63Pt21Sc22", "electron_barrier_eV": 2.47, "hole_barrier_eV": 3.13, "interface_energy_J_per_m2": 1.75, "rough_electron_barrier_at_the_opposite_face_eV": 2.38, "k_mesh": [4, 4, 1], "largest_force_eV_per_angstrom": 0.119, "relaxation_settled": true, "thickest_mixed_layer_angstrom": 0.0, "contact_atoms": 43, "contact_atoms_over_3.6_angstrom_from_the_semiconductors": 32, "structure_from_the_learned_potential": {"lattice_angstrom": [[-1.553, 8.069, 0.0], [-6.212, -5.38, 0.0], [-0.456, -0.194, 36.737]], "species": ["Pt", "Pt", "Sc", "Sc", "Sc", "Pt", "Pt", "Pt", "Pt", "Sc", "Sc", "Sc", "Sc", "N", "N", "N", "N", "N", "N", "N", "Al", "Al", "Al", "Al", "Al", "Al", "Al", "N", "N", "N", "N", "N", "N", "N", "Al", "Al", "Al", "Al", "Al", "Al", "Al", "N", "N", "N", "N", "N", "N", "N", "Al", "Al", "Al", "Al", "Al", "Al", "Al", "N", "N", "N", "N", "N", "N", "N", "Al", "Al", "Al", "Al", "Al", "Al", "Al", "N", "N", "N", "N", "N", "N", "N", "Al", "Al", "Al", "Al", "Al", "Al", "Al", "N", "N", "N", "N", "N", "N", "N", "Al", "Al", "Al", "Al", "Al", "Al", "Al", "N", "N", "N", "N", "N", "N", "N", "Al", "Al", "Al", "Al", "Al", "Al", "Al", "N", "N", "N", "N", "N", "N", "N", "Al", "Al", "Al", "Al", "Al", "Al", "Al", "N", "N", "N", "N", "N", "N", "N", "Al", "Al", "Al", "Al", "Al", "Al", "Al", "Pt", "Pt", "Pt", "Sc", "Sc", "Sc", "Pt", "Pt", "Pt", "Sc", "Sc", "Sc", "Pt", "Pt", "Pt", "Sc", "Sc", "Sc", "Pt", "Pt", "Pt", "Sc", "Sc", "Sc", "Pt", "Pt", "Pt", "Sc", "Sc", "Sc"], "cartesian_positions_angstrom": [[-2.662, 5.55, -15.389], [-4.18, 1.028, -15.219], [-6.278, -0.797, -14.54], [-4.755, 3.701, -14.425], [-1.593, 0.17, -14.211], [-5.771, -3.436, -14.024], [-6.784, 1.604, -13.595], [-3.624, -1.571, -13.515], [-2.332, 2.902, -13.512], [-2.788, 5.49, -12.476], [-4.255, 0.881, -12.139], [-6.397, 3.45, -11.728], [-6.315, -1.876, -11.71], [-4.732, 2.649, -10.425], [-3.159, 0.088, -10.35], [-6.166, -0.12, -10.342], [-3.097, 5.417, -10.344], [-4.744, -2.768, -10.345], [-7.701, 2.702, -10.244], [-1.482, 2.75, -10.226], [-1.575, -0.83, -9.771], [-4.636, 4.49, -9.734], [-3.075, 1.867, -9.702], [-4.589, -0.935, -9.65], [-6.215, 1.666, -9.637], [-1.588, 4.528, -9.605], [-6.261, -3.628, -9.506], [-1.562, -0.882, -7.838], [-4.66, 4.477, -7.838], [-3.108, 1.818, -7.807], [-4.642, -0.918, -7.779], [-6.203, 1.76, -7.773], [-1.559, 4.506, -7.747], [-6.216, -3.594, -7.679], [-3.096, 0.015, -7.189], [-3.125, 5.404, -7.183], [-4.66, 2.692, -7.178], [-1.559, 8.037, -7.158], [-4.642, -2.701, -7.146], [-6.196, -0.02, -7.142], [-1.57, 2.705, -7.139], [-4.65, -2.693, -5.272], [-6.205, -0.007, -5.27], [-3.104, 0.006, -5.297], [-4.661, 2.693, -5.292], [-0.002, -0.015, -5.277], [-1.56, 2.694, -5.266], [-3.115, 5.385, -5.294], [-6.213, -3.591, -4.676], [-1.558, 4.488, -4.67], [-4.65, -0.898, -4.668], [-6.21, 1.79, -4.669], [-1.558, -0.896, -4.67], [-3.11, 1.794, -4.67], [-4.656, 4.481, -4.666], [-6.212, -3.586, -2.781], [-1.553, 4.483, -2.781], [-4.659, -0.897, -2.781], [-6.212, 1.793, -2.781], [-1.553, -0.897, -2.781], [-3.106, 1.793, -2.781], [-4.659, 4.483, -2.781], [-4.659, -2.69, -2.193], [-6.212, 0.0, -2.193], [-3.106, 0.0, -2.193], [-4.659, 2.69, -2.193], [0.0, 0.0, -2.193], [-1.553, 2.69, -2.193], [-3.106, 5.38, -2.193], [-4.659, -2.69, -0.294], [-6.212, 0.0, -0.294], [-3.106, 0.0, -0.294], [-4.659, 2.69, -0.294], [0.0, 0.0, -0.294], [-1.553, 2.69, -0.294], [-3.106, 5.38, -0.294], [-6.212, -3.586, 0.294], [-1.553, 4.483, 0.294], [-4.659, -0.897, 0.294], [-6.212, 1.793, 0.294], [-1.553, -0.897, 0.294], [-3.106, 1.793, 0.294], [-4.659, 4.483, 0.294], [-6.212, -3.586, 2.193], [-1.553, 4.483, 2.193], [-4.659, -0.897, 2.193], [-6.212, 1.793, 2.193], [-1.553, -0.897, 2.193], [-3.106, 1.793, 2.193], [-4.659, 4.483, 2.193], [-4.659, -2.69, 2.781], [-6.212, 0.0, 2.781], [-3.106, 0.0, 2.781], [-4.659, 2.69, 2.781], [0.0, 0.0, 2.781], [-1.553, 2.69, 2.781], [-3.106, 5.38, 2.781], [-4.652, -2.688, 4.7], [-6.209, -0.0, 4.689], [-3.107, 0.003, 4.689], [-4.66, 2.688, 4.689], [-0.002, -0.007, 4.7], [-1.558, 2.695, 4.7], [-3.106, 5.38, 4.683], [-6.212, -3.586, 5.24], [-1.554, 4.498, 5.261], [-4.657, -0.887, 5.266], [-6.205, 1.787, 5.266], [-1.565, -0.904, 5.261], [-3.115, 1.791, 5.266], [-4.646, 4.477, 5.261], [-6.211, -3.585, 7.155], [-1.555, 4.509, 7.18], [-1.573, -0.911, 7.18], [-4.635, 4.474, 7.18], [-3.122, 1.793, 7.189], [-4.651, -0.88, 7.19], [-6.202, 1.781, 7.189], [-1.563, 2.708, 7.668], [-4.638, -2.688, 7.668], [-1.562, 8.053, 7.667], [-3.096, 0.009, 7.776], [-4.669, 2.696, 7.775], [-6.211, -0.01, 7.775], [-3.105, 5.381, 7.793], [-1.542, 2.703, 9.565], [-4.653, -2.704, 9.566], [-0.015, 0.003, 9.565], [-3.07, 0.024, 9.734], [-4.697, 2.711, 9.733], [-6.211, -0.042, 9.732], [-3.105, 5.38, 9.773], [-6.212, -3.585, 9.984], [-4.623, -0.939, 10.244], [-3.087, 1.851, 10.246], [-6.267, 1.783, 10.244], [-1.559, 4.422, 10.356], [-4.708, 4.522, 10.353], [-1.494, -0.871, 10.353], [-2.312, 2.831, 12.436], [-4.153, -2.097, 12.432], [-7.498, 1.953, 12.434], [-4.624, 0.9, 12.97], [-3.106, 5.38, 13.058], [-6.207, -3.593, 13.29], [-5.176, 3.52, 14.071], [-6.652, -0.858, 14.027], [-2.108, 0.037, 14.116], [-2.602, 2.697, 15.035], [-7.239, 1.761, 15.025], [-4.121, -1.786, 15.029], [-6.229, -3.632, 16.163], [-3.12, 5.386, 15.752], [-4.643, 0.895, 15.644], [-5.173, 3.564, 16.807], [-6.72, -0.907, 16.767], [-2.085, -0.011, 16.852], [-2.525, 2.636, 17.85], [-4.242, -1.821, 17.84], [-7.203, 1.837, 17.817], [-6.21, -3.59, 18.854], [-3.111, 5.363, 18.605], [-4.656, 0.875, 18.67], [-5.077, 3.55, 19.608], [-6.764, -0.822, 19.532], [-2.149, -0.066, 19.713], [-2.59, 2.614, 20.592], [-4.122, -1.83, 20.584], [-7.278, 1.807, 20.53]]}, "structure_relaxed_in_r2scan": {"lattice_angstrom": [[-1.553, 8.069, 0.0], [-6.212, -5.38, 0.0], [-0.411, -0.188, 36.776]], "species": ["Pt", "Pt", "Sc", "Sc", "Sc", "Pt", "Pt", "Pt", "Pt", "Sc", "Sc", "Sc", "Sc", "N", "N", "N", "N", "N", "N", "N", "Al", "Al", "Al", "Al", "Al", "Al", "Al", "N", "N", "N", "N", "N", "N", "N", "Al", "Al", "Al", "Al", "Al", "Al", "Al", "N", "N", "N", "N", "N", "N", "N", "Al", "Al", "Al", "Al", "Al", "Al", "Al", "N", "N", "N", "N", "N", "N", "N", "Al", "Al", "Al", "Al", "Al", "Al", "Al", "N", "N", "N", "N", "N", "N", "N", "Al", "Al", "Al", "Al", "Al", "Al", "Al", "N", "N", "N", "N", "N", "N", "N", "Al", "Al", "Al", "Al", "Al", "Al", "Al", "N", "N", "N", "N", "N", "N", "N", "Al", "Al", "Al", "Al", "Al", "Al", "Al", "N", "N", "N", "N", "N", "N", "N", "Al", "Al", "Al", "Al", "Al", "Al", "Al", "N", "N", "N", "N", "N", "N", "N", "Al", "Al", "Al", "Al", "Al", "Al", "Al", "Pt", "Pt", "Pt", "Sc", "Sc", "Sc", "Pt", "Pt", "Pt", "Sc", "Sc", "Sc", "Pt", "Pt", "Pt", "Sc", "Sc", "Sc", "Pt", "Pt", "Pt", "Sc", "Sc", "Sc", "Pt", "Pt", "Pt", "Sc", "Sc", "Sc"], "cartesian_positions_angstrom": [[-2.669, 5.54, -15.343], [-4.181, 1.022, -15.243], [-6.267, -0.808, -14.532], [-4.757, 3.691, -14.441], [-1.576, 0.163, -14.291], [-5.76, -3.436, -13.964], [-6.761, 1.605, -13.593], [-3.599, -1.589, -13.54], [-2.321, 2.882, -13.53], [-2.778, 5.481, -12.477], [-4.156, 0.891, -12.258], [-6.387, 3.432, -11.731], [-6.33, -1.864, -11.706], [-4.727, 2.659, -10.372], [-3.152, 0.087, -10.32], [-6.186, -0.123, -10.272], [-3.095, 5.415, -10.321], [-4.745, -2.761, -10.31], [-7.695, 2.705, -10.206], [-1.485, 2.746, -10.176], [-1.571, -0.827, -9.778], [-4.639, 4.495, -9.732], [-3.085, 1.861, -9.704], [-4.592, -0.921, -9.653], [-6.204, 1.667, -9.633], [-1.592, 4.524, -9.587], [-6.255, -3.623, -9.501], [-1.56, -0.884, -7.812], [-4.66, 4.481, -7.81], [-3.111, 1.816, -7.779], [-4.64, -0.917, -7.756], [-6.2, 1.76, -7.746], [-1.563, 4.507, -7.712], [-6.214, -3.593, -7.658], [-3.095, 0.016, -7.197], [-3.126, 5.405, -7.183], [-4.66, 2.694, -7.184], [-1.556, 8.037, -7.169], [-4.641, -2.698, -7.154], [-6.194, -0.021, -7.15], [-1.57, 2.703, -7.15], [-4.649, -2.692, -5.26], [-6.204, -0.007, -5.258], [-3.103, 0.006, -5.284], [-4.659, 2.693, -5.278], [-0.002, -0.015, -5.267], [-1.56, 2.693, -5.256], [-3.116, 5.387, -5.277], [-6.212, -3.591, -4.689], [-1.557, 4.487, -4.682], [-4.65, -0.898, -4.679], [-6.209, 1.79, -4.681], [-1.558, -0.895, -4.679], [-3.109, 1.794, -4.681], [-4.656, 4.481, -4.676], [-6.212, -3.586, -2.781], [-1.553, 4.483, -2.781], [-4.659, -0.897, -2.781], [-6.212, 1.793, -2.781], [-1.553, -0.897, -2.781], [-3.106, 1.793, -2.781], [-4.659, 4.483, -2.781], [-4.659, -2.69, -2.193], [-6.212, 0.0, -2.193], [-3.106, 0.0, -2.193], [-4.659, 2.69, -2.193], [0.0, 0.0, -2.193], [-1.553, 2.69, -2.193], [-3.106, 5.38, -2.193], [-4.659, -2.69, -0.294], [-6.212, 0.0, -0.294], [-3.106, 0.0, -0.294], [-4.659, 2.69, -0.294], [0.0, 0.0, -0.294], [-1.553, 2.69, -0.294], [-3.106, 5.38, -0.294], [-6.212, -3.586, 0.294], [-1.553, 4.483, 0.294], [-4.659, -0.897, 0.294], [-6.212, 1.793, 0.294], [-1.553, -0.897, 0.294], [-3.106, 1.793, 0.294], [-4.659, 4.483, 0.294], [-6.212, -3.586, 2.193], [-1.553, 4.483, 2.193], [-4.659, -0.897, 2.193], [-6.212, 1.793, 2.193], [-1.553, -0.897, 2.193], [-3.106, 1.793, 2.193], [-4.659, 4.483, 2.193], [-4.659, -2.69, 2.781], [-6.212, 0.0, 2.781], [-3.106, 0.0, 2.781], [-4.659, 2.69, 2.781], [0.0, 0.0, 2.781], [-1.553, 2.69, 2.781], [-3.106, 5.38, 2.781], [-4.651, -2.687, 4.682], [-6.21, -0.001, 4.68], [-3.108, 0.004, 4.68], [-4.661, 2.687, 4.68], [-0.002, -0.008, 4.682], [-1.56, 2.696, 4.681], [-3.106, 5.38, 4.676], [-6.213, -3.586, 5.244], [-1.554, 4.493, 5.276], [-4.658, -0.89, 5.28], [-6.208, 1.788, 5.279], [-1.563, -0.902, 5.274], [-3.112, 1.793, 5.281], [-4.65, 4.478, 5.274], [-6.212, -3.585, 7.124], [-1.556, 4.502, 7.18], [-1.57, -0.908, 7.176], [-4.643, 4.475, 7.175], [-3.118, 1.795, 7.189], [-4.653, -0.884, 7.186], [-6.207, 1.783, 7.185], [-1.548, 2.698, 7.71], [-4.655, -2.696, 7.704], [-1.563, 8.07, 7.702], [-3.098, 0.007, 7.798], [-4.67, 2.695, 7.795], [-6.213, -0.01, 7.797], [-3.109, 5.38, 7.805], [-1.529, 2.693, 9.584], [-4.665, -2.71, 9.572], [-0.016, 0.017, 9.57], [-3.073, 0.024, 9.731], [-4.7, 2.71, 9.727], [-6.215, -0.04, 9.73], [-3.108, 5.379, 9.744], [-6.205, -3.59, 10.174], [-4.625, -0.943, 10.267], [-3.087, 1.851, 10.27], [-6.276, 1.786, 10.264], [-1.572, 4.42, 10.362], [-4.71, 4.526, 10.358], [-1.492, -0.877, 10.356], [-2.328, 2.827, 12.455], [-4.178, -2.108, 12.442], [-7.519, 1.966, 12.441], [-4.651, 0.892, 13.026], [-3.114, 5.381, 13.093], [-6.227, -3.59, 13.314], [-5.202, 3.522, 14.129], [-6.677, -0.874, 14.104], [-2.14, 0.044, 14.116], [-2.615, 2.69, 15.062], [-7.23, 1.749, 15.039], [-4.103, -1.791, 15.04], [-6.165, -3.627, 16.138], [-3.075, 5.36, 15.83], [-4.64, 0.866, 15.725], [-5.162, 3.556, 16.842], [-6.696, -0.932, 16.806], [-2.055, -0.002, 16.834], [-2.578, 2.642, 17.845], [-4.131, -1.775, 17.839], [-7.209, 1.767, 17.825], [-6.178, -3.608, 18.828], [-3.08, 5.358, 18.668], [-4.634, 0.862, 18.702], [-5.081, 3.541, 19.624], [-6.727, -0.875, 19.565], [-2.092, -0.036, 19.677], [-2.544, 2.617, 20.6], [-4.08, -1.831, 20.586], [-7.242, 1.788, 20.551]]}}], "notes_on_the_results": {"notes": ["the search could add or remove atoms at the chemical potentials given, as if from a reservoir, and the interface energy includes what that gained; had the two crystals been their only source, with pure elements left over, the same cells would give 2.03 J/m², or less if those elements reacted in turn"]}, "run_times": ["structure search with the learned potential PET-MAD, 2 runs (169 to 220 atoms): 462 to 616 s each on 16 vCPUs (Intel Xeon).", "r²SCAN relaxation in our DFT code, 2 runs (169 to 220 atoms): 315 to 385 s each on 16 vCPUs (AMD EPYC).", "r²SCAN single point in our DFT code (220 atoms): 1,447 s on 16 vCPUs (AMD EPYC).", "r²SCAN single point in our DFT code (169 atoms): 128 s on 16 vCPUs (AMD EPYC)."]}